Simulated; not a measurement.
{"formula": "BiMgO3", "space_group": "R3", "property": "large polarons", "method": {"name": "r²SCAN, by Fröhlich's model and Feynman's solution of it, from the band masses, the Born charges and the vibrations at Γ", "program": "dft", "known_error": "In our tests on six simple semiconductors and halides, the electrons' coupling lay within 20% of the value that follows from measurements in five (listed by Devreese, arXiv:cond-mat/0004497) and was half of it in CuCl (whose measured phonon we took from memory), and holes, edges of d or f bands and compounds of Pb, Bi or Po weren't tested."}, "notes": ["Spin–orbit coupling is left out. Where an edge is made of the levels of Bi, other than s levels, it can change that carrier's mass severalfold, and the other values change with the mass.", "Masses are in electron masses, at the polar phonons' energy from each band edge, and α is the Fröhlich coupling. The model leaves out short-range forces, which can trap a carrier whatever its α.", "Here k is in the reciprocal vectors of the cell that is given.", "The remaining notes are on the crystal's structure and ground state.", "The gap in r²SCAN is typically 20 to 30% too narrow, by our tests."], "caution": "Some of these results are doubtful; see the notes after them.", "structure": {"cell": {"a": 5.542, "c": 14.216}, "sites": [["Bi", "3a", 0, 0, 0], ["Bi", "3a", 0, 0, 0.2738], ["Mg", "3a", 0, 0, 0.4829], ["Mg", "3a", 0, 0, 0.7745], ["O", "9b", 0.017, 0.313, 0.8731], ["O", "9b", 0.0289, 0.6151, 0.0435]], "relaxed_in": "r²SCAN", "starting_structure": "a calculated one from the Alexandria database"}, "values": {"electron_frohlich_coupling": 2.73, "electron_polaron_binding_meV": 168, "electron_polaron_mass_m_e": 2.6, "hole_frohlich_coupling": 4.12, "hole_polaron_binding_meV": 258, "hole_polaron_mass_m_e": 9.1, "mean_longitudinal_polar_phonon_meV": 59}, "ground_state": {"method": "r²SCAN", "program": "dft", "energy_above_hull_meV_per_atom": 76, "magnetic_order": "none"}, "notes_on_the_results": {"notes": ["ε∞ is 5.08 and ε₀ is 20.9, and 1/ε∞ − 1/ε₀, as a mean over directions, is 0.148. The longitudinal polar modes that screen most lie between 37 and 76 meV.", "Electrons, at Γ: the conductivity mass is 1.4, and α uses ⟨√m⟩² = 1.4. Summed over the polar modes, α is 2.73, and with a mean phonon of 59 meV the length √(ħ/2mω) is 6.8 Å. The polaron is bound by 168 meV, and its mass is 2.6.", "Holes, at a point near k = (0.14, 0.06, 1.5): the conductivity mass is 3.0, and α uses ⟨√m⟩² = 3.2. Summed over the polar modes, α is 4.12, and with a mean phonon of 59 meV the length √(ħ/2mω) is 4.5 Å. The polaron is bound by 258 meV, and its mass is 9.1. With the band's anisotropy, the coupling adds to the polaron's mass, to first order, as α = 4.66 would in a round band. By direction and band, the masses run from about 1.7 to 6.4 or more, so one mass stands for them only roughly. So heavy a carrier, with so short a length, may really be a small polaron, which this model doesn't describe.", "Each band within 0.12 eV of an edge is calculated out to 0.4 Å⁻¹ from it, and interpolated smoothly between the calculated directions. The conductivity mass is from the carriers' mean squared speed in those bands, by Boltzmann's weights. Their kT is set to two fifths of the phonons' energy, so that a parabolic band's current would be carried at that energy.", "For the coupling and the range of masses, a band is taken as a parabola in each direction, which understates α and the polaron's mass where it flattens further out. Where it doesn't reach the phonons' energy, the parabola is fitted where it comes nearest to that, and is rough. In the coupling, a split-off band counts by its Boltzmann factor at 300 K, or is left out if it's over 0.04 eV away and flat in some direction. A polaron's mass is the conductivity mass times the factor that Feynman's whole solution gives for the ellipsoid that best fits its band.", "With so narrow a calculated gap, ε∞ and a light band's mass can be far off, and the polarons' values with them."]}, "run_times": {"this_property": ["r²SCAN DFPT Γ-point phonons, permittivity and Born charges with their ground state (10 atoms, 5×5×5 k-mesh, further k-points of its own for the field's response): 61 s on 4 vCPUs (Intel Xeon 6975P-C).", "r²SCAN single point with band energies, 2 runs (10 atoms, 4×4×4 k-mesh): 7 s (bands at 1 k-point) and 20 s (bands at 77 k-points) on 4 vCPUs (AMD EPYC).", "r²SCAN single point with band energies (10 atoms, 4×4×4 k-mesh, bands at 393 k-points): 17 s on 16 vCPUs (AMD EPYC).", "Together these used 10 vCPU-minutes."]}}